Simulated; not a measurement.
{"formula": "Ag2CuGeS4", "space_group": "Pmn2_1", "property": "electric field gradients and quadrupole couplings", "method": {"name": "r²SCAN", "program": "dft", "known_error": "In our tests on 74 crystals, 83 quadrupole couplings of various elements lay typically 10% from the measured ones, and within 25% four times in five, though small ones can be far off."}, "notes": ["The gradients are for atoms at rest. Vzz is the tensor's principal value of largest size. A coupling is the size of eQVzz/h, for the isotope's tabulated quadrupole moment Q (Stone, IAEA, INDC(NDS)-0833, 2021). A site's number counts its element's sites in the structure's order."], "caution": "Some of these results are doubtful; see the notes after them.", "values": {"sites": {"Ag": {"Vzz_1e21_V_per_m2": 5.21, "asymmetry": 0.47}, "Cu": {"Vzz_1e21_V_per_m2": -1.34, "asymmetry": 0.33, "Vzz_axis": "at 44° to its shortest bond (to S)", "isotope": "63Cu", "quadrupole_coupling_size_MHz": 7.13, "highest_NQR_line_MHz": 3.63}, "Ge": {"Vzz_1e21_V_per_m2": 0.74, "asymmetry": 0.91, "isotope": "73Ge", "quadrupole_coupling_size_MHz": 3.5, "highest_NQR_line_MHz": 0.543}, "S1": {"Vzz_1e21_V_per_m2": 11.2, "asymmetry": 0.1, "isotope": "33S", "quadrupole_coupling_size_MHz": 18.7, "highest_NQR_line_MHz": 9.38}, "S2": {"Vzz_1e21_V_per_m2": 11.8, "asymmetry": 0.14, "isotope": "33S", "quadrupole_coupling_size_MHz": 19.8, "highest_NQR_line_MHz": 9.94}, "S3": {"Vzz_1e21_V_per_m2": 12.6, "asymmetry": 0.21, "isotope": "33S", "quadrupole_coupling_size_MHz": 21.1, "highest_NQR_line_MHz": 10.6}}}, "structure": {"cell": {"a": 7.336, "b": 6.99, "c": 6.459}, "sites": [["Ag", "4b", 0.2381, 0.1711, 0], ["Cu", "2a", 0, 0.353, 0.4853], ["Ge", "2a", 0, 0.6665, 0.9913], ["S", "2a", 0, 0.3795, 0.8375], ["S", "2a", 0, 0.6474, 0.3384], ["S", "4b", 0.2489, 0.1766, 0.3909]], "relaxed_in": "r²SCAN", "starting_structure": "a calculated one from the Open Quantum Materials Database"}, "ground_state": {"method": "r²SCAN", "program": "dft", "energy_above_hull_meV_per_atom": 30, "magnetic_order": "none"}, "notes_on_the_results": {"notes": ["At Cu, a coarser mesh of k-points changes the gradient by 11%.", "By Löwdin's projections, Cu's d orbitals hold 9.68 electrons, and dxy + dx²−y² − (dxz + dyz)/2 − dz² is −0.04, with z along the axis of Vzz. These counts move charge from anions to cations, so they compare only between sites with like neighbours, and to about 0.03 electron. A positive imbalance makes Vzz more positive, but uneven p orbitals, which aren't counted, often outweigh it.", "At Ag, Ge, S1, S2 and S3, a coarser mesh of k-points may change the gradient by up to a quarter, or by 0.04 × 10²¹ V/m² where it is small.", "Where the asymmetry is near 1, Vzz's sign and axis say little."]}, "run_times": {"this_property": ["r²SCAN single point with electric field gradients, 2 runs (16 atoms): 25 s (256 k-points) and 44 s (560 k-points) on 16 vCPUs (AMD EPYC).", "r²SCAN single point (16 atoms, 256 k-points): 34 s on 16 vCPUs (AMD EPYC).", "Together these used 27 vCPU-minutes."]}}